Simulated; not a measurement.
{"material": "amorphous BYO₃ on GaN", "family": "amorphous insulators on GaN and silicon carbide", "design": {"channel": "GaN", "host": "Y", "guest": "B", "share": 0.5, "nitrogen": 0}, "what": "one cell of amorphous BYO₃", "formula": "Y22B22O66", "method": "Quenched from the melt with the learned potential PET-MAD, which also gave the vibrations, and relaxed with its cell in r²SCAN (our DFT code). The gap with vibrations is from one snapshot, so its difference from the gap at rest is noisy. A gap is at Γ. It passes over one filled level for every 20 anions, and up to as many empty ones that are spread over fewer than ten atoms. The optical permittivity is from r²SCAN in VASP.", "check_against_measurements": {"summary": "Barriers for holes were compared with 18 photoemission values from three groups, mostly of simple oxides on GaN. A change of insulator within one group's values was 0.63 eV off, against 1.03 eV for predicting no change, but among the metal oxides alone it was hardly better than predicting no change. Barriers for electrons failed the same check (1.6 eV off, no better than no change), and oxynitrides, the interface's own dipole and the other properties are unchecked.", "properties": {"barrier for holes": {"bar": "missed, with an error in a change of 0.63 eV, where 0.5 was allowed and predicting no change gives 1.03", "least_change_taken_as_resolved": "0.65 eV"}}, "failed": {"barrier for electrons": "an error in a change of 1.63 eV, against a bar of 0.50 and 1.60 for predicting no change"}}, "known_limit": "Against 12 measured cases on GaN and SiC, ten of this method's conduction edges were within about 0.8 eV, as often high as low. MgO's was about 3 eV too low, and that of an oxide of Al and Ti 1.5 eV too high. So a change in the barrier for electrons between insulators was no better than predicting none.", "caveats": ["By our own rule, a cell is partly crystallised if its cations' strongest Bragg peak is over half a perfect crystal's. Glassy ones have 0.15 to 0.4 of it, and some lie between.", "The hybrid's gaps of these glasses can miss those of real films by about 2 eV either way. Silica's is 9.9 eV against a measured 8.9 (Afanas'ev and Stesmans, 2000), and MgO's barriers on GaN are 2.3 eV for holes and 0.1 for electrons, against a measured 1.2 and 2.8 (Supardan and colleagues, 2019)."], "quench_ps": 13.8, "partly_crystallised": false, "density_g_cm3": 3.872, "optical_permittivity_zz": 3.112, "gap_ev": {"r2scan": 4.786, "hse06": 5.898, "dielectric_dependent_pbe0": 7.326, "dielectric_dependent_pbe0_with_vibrations": 6.978}, "cations": {"B": {"anions_around": 3.182, "median_bond_angstrom": 1.386}, "Y": {"anions_around": 7.0, "median_bond_angstrom": 2.327}}, "largest_force_left_ev_angstrom": 0.024, "structure_from_learned_potential": {"lattice_angstrom": [[11.182, 0.0, 0.0], [0.0, 11.182, 0.0], [0.0, 0.0, 11.182]], "sites_fractional": [["B", 0.4645, 0.9766, 0.3023], ["O", 0.7345, 0.1259, 0.1788], ["O", 0.2973, 0.1974, 0.1099], ["Y", 0.6092, 0.3847, 0.3599], ["O", 0.2949, 0.8773, 0.0058], ["Y", 0.2583, 0.2192, 0.924], ["O", 0.5635, 0.9876, 0.3757], ["O", 0.1394, 0.0595, 0.9799], ["Y", 0.0319, 0.6449, 0.6599], ["O", 0.4535, 0.748, 0.9309], ["O", 0.2058, 0.6127, 0.5474], ["O", 0.2794, 0.5113, 0.1759], ["O", 0.1712, 0.1194, 0.3139], ["Y", 0.1421, 0.8883, 0.8664], ["O", 0.052, 0.028, 0.1649], ["B", 0.2152, 0.8531, 0.6286], ["Y", 0.4484, 0.7254, 0.7311], ["Y", 0.0823, 0.2371, 0.4508], ["Y", 0.8009, 0.9804, 0.0416], ["O", 0.9693, 0.0502, 0.3601], ["Y", 0.9968, 0.3307, 0.7344], ["O", 0.8076, 0.8481, 0.4218], ["O", 0.4429, 0.5482, 0.6397], ["Y", 0.2735, 0.4333, 0.6096], ["O", 0.7759, 0.0822, 0.8505], ["B", 0.5497, 0.0288, 0.4966], ["O", 0.2449, 0.6392, 0.3373], ["B", 0.7706, 0.2015, 0.8725], ["O", 0.1334, 0.4961, 0.7512], ["Y", 0.5495, 0.1782, 0.0961], ["O", 0.137, 0.5132, 0.9667], ["O", 0.4395, 0.0499, 0.5366], ["Y", 0.7271, 0.9477, 0.7065], ["B", 0.4512, 0.3471, 0.8398], ["Y", 0.693, 0.7024, 0.5324], ["O", 0.0828, 0.3142, 0.9197], ["B", 0.1539, 0.1383, 0.6827], ["B", 0.0395, 0.0747, 0.0493], ["O", 0.4002, 0.7383, 0.1319], ["O", 0.3094, 0.5791, 0.8505], ["O", 0.4293, 0.3653, 0.9603], ["O", 0.7171, 0.4187, 0.1856], ["B", 0.1696, 0.6552, 0.4388], ["O", 0.2231, 0.363, 0.4276], ["O", 0.0986, 0.0678, 0.5736], ["Y", 0.9958, 0.6587, 0.0063], ["B", 0.1843, 0.5668, 0.8506], ["O", 0.5663, 0.5588, 0.4636], ["O", 0.6561, 0.0525, 0.5495], ["O", 0.9945, 0.4532, 0.5723], ["B", 0.7471, 0.8164, 0.3143], ["B", 0.9936, 0.06, 0.6462], ["O", 0.4891, 0.28, 0.2562], ["B", 0.4965, 0.495, 0.5458], ["O", 0.9021, 0.9923, 0.6136], ["O", 0.1176, 0.6878, 0.8511], ["B", 0.5335, 0.0306, 0.9038], ["O", 0.9364, 0.1287, 0.0222], ["O", 0.5479, 0.9982, 0.7876], ["O", 0.5589, 0.3341, 0.7867], ["O", 0.5987, 0.8144, 0.6484], ["Y", 0.8572, 0.2827, 0.1285], ["B", 0.6315, 0.4921, 0.1365], ["O", 0.0949, 0.8423, 0.6561], ["O", 0.8299, 0.7625, 0.7197], ["O", 0.9518, 0.4413, 0.0346], ["Y", 0.3025, 0.3247, 0.2564], ["O", 0.7998, 0.4181, 0.4862], ["Y", 0.4633, 0.6817, 0.31], ["B", 0.7941, 0.6536, 0.7629], ["O", 0.4462, 0.119, 0.9216], ["O", 0.1591, 0.2596, 0.6427], ["O", 0.2943, 0.8441, 0.7177], ["O", 0.8186, 0.2888, 0.7973], ["O", 0.1149, 0.6566, 0.1628], ["B", 0.2053, 0.6036, 0.2183], ["O", 0.2491, 0.0936, 0.7484], ["B", 0.3486, 0.8572, 0.4545], ["B", 0.3856, 0.795, 0.0216], ["O", 0.9991, 0.2308, 0.2539], ["B", 0.8885, 0.4942, 0.5297], ["O", 0.3524, 0.3166, 0.7697], ["B", 0.0452, 0.1088, 0.2699], ["O", 0.8746, 0.5816, 0.8276], ["O", 0.7749, 0.8807, 0.2155], ["O", 0.2392, 0.8803, 0.5086], ["O", 0.7426, 0.2407, 0.4061], ["Y", 0.2592, 0.0145, 0.1585], ["O", 0.6848, 0.6015, 0.736], ["O", 0.6546, 0.738, 0.3276], ["Y", 0.7068, 0.4429, 0.8592], ["O", 0.4232, 0.7717, 0.4873], ["O", 0.9638, 0.8534, 0.9744], ["O", 0.6036, 0.9977, 0.997], ["O", 0.4713, 0.3786, 0.5167], ["Y", 0.4454, 0.144, 0.7025], ["O", 0.0635, 0.7128, 0.433], ["O", 0.6252, 0.5247, 0.0191], ["B", 0.0571, 0.4193, 0.9761], ["O", 0.9053, 0.241, 0.5488], ["O", 0.4579, 0.0254, 0.1953], ["B", 0.8185, 0.2928, 0.4853], ["O", 0.0284, 0.1192, 0.7489], ["O", 0.7151, 0.2531, 0.9732], ["O", 0.8655, 0.611, 0.5389], ["Y", 0.7681, 0.0512, 0.3579], ["O", 0.5367, 0.5248, 0.2101], ["Y", 0.0128, 0.8942, 0.4694], ["Y", 0.4102, 0.5588, 0.0193], ["O", 0.3641, 0.9097, 0.3384]]}, "structure_after_r2scan": {"lattice_angstrom": [[10.705, 0.123, -0.067], [0.123, 11.223, -0.233], [-0.067, -0.233, 11.606]], "sites_fractional": [["B", 0.4759, 0.9879, 0.3046], ["O", 0.7468, 0.1358, 0.1704], ["O", 0.3208, 0.1944, 0.1022], ["Y", 0.6125, 0.3844, 0.3563], ["O", 0.2908, 0.8702, 0.0011], ["Y", 0.2755, 0.2112, 0.9174], ["O", 0.5723, 0.0149, 0.3882], ["O", 0.1546, 0.0623, 0.9773], ["Y", 0.0166, 0.6511, 0.6604], ["O", 0.4333, 0.7172, 0.93], ["O", 0.1892, 0.5861, 0.5457], ["O", 0.2591, 0.4895, 0.176], ["O", 0.191, 0.133, 0.2975], ["Y", 0.148, 0.8926, 0.8554], ["O", 0.0604, 0.038, 0.1549], ["B", 0.2295, 0.848, 0.6174], ["Y", 0.4883, 0.7253, 0.7441], ["Y", 0.0977, 0.2225, 0.4547], ["Y", 0.8163, 0.9854, 0.0343], ["O", 0.9948, 0.0465, 0.3519], ["Y", 0.9888, 0.3305, 0.7374], ["O", 0.808, 0.8574, 0.3915], ["O", 0.4526, 0.5807, 0.614], ["Y", 0.2982, 0.4316, 0.6226], ["O", 0.7587, 0.0865, 0.8545], ["B", 0.5385, 0.0259, 0.5055], ["O", 0.2359, 0.6152, 0.3433], ["B", 0.7601, 0.2071, 0.8796], ["O", 0.1107, 0.4948, 0.7418], ["Y", 0.5473, 0.1777, 0.092], ["O", 0.1475, 0.5214, 0.9555], ["O", 0.4178, 0.992, 0.5269], ["Y", 0.7388, 0.9458, 0.712], ["B", 0.4694, 0.3409, 0.8343], ["Y", 0.671, 0.7332, 0.4802], ["O", 0.1023, 0.3198, 0.9083], ["B", 0.1463, 0.1332, 0.6855], ["B", 0.0518, 0.0826, 0.0431], ["O", 0.3718, 0.7179, 0.1209], ["O", 0.3121, 0.5383, 0.8166], ["O", 0.4327, 0.3398, 0.9518], ["O", 0.7214, 0.4246, 0.1915], ["B", 0.1587, 0.6334, 0.4425], ["O", 0.2294, 0.3511, 0.4396], ["O", 0.1015, 0.0604, 0.5718], ["Y", 0.0144, 0.6789, 0.0099], ["B", 0.1833, 0.5607, 0.8319], ["O", 0.5644, 0.571, 0.4329], ["O", 0.6081, 0.0694, 0.5932], ["O", 0.8663, 0.4901, 0.6932], ["B", 0.7501, 0.8262, 0.282], ["B", 0.9877, 0.0553, 0.6316], ["O", 0.4961, 0.2696, 0.2592], ["B", 0.4963, 0.5206, 0.5199], ["O", 0.8932, 0.9909, 0.5892], ["O", 0.1318, 0.6881, 0.8388], ["B", 0.5396, 0.991, 0.9196], ["O", 0.9469, 0.1411, 0.0136], ["O", 0.5528, 0.9268, 0.8164], ["O", 0.5506, 0.4199, 0.8002], ["O", 0.6177, 0.8232, 0.6301], ["Y", 0.8657, 0.2937, 0.1222], ["B", 0.6241, 0.4882, 0.1413], ["O", 0.1053, 0.8368, 0.6485], ["O", 0.8513, 0.7782, 0.7547], ["O", 0.9573, 0.4403, 0.02], ["Y", 0.3005, 0.3149, 0.2626], ["O", 0.7581, 0.4205, 0.5208], ["Y", 0.448, 0.6806, 0.2906], ["B", 0.7915, 0.6937, 0.8161], ["O", 0.448, 0.0809, 0.9186], ["O", 0.1652, 0.2511, 0.6526], ["O", 0.3199, 0.8546, 0.701], ["O", 0.8112, 0.2884, 0.8097], ["O", 0.097, 0.6459, 0.1788], ["B", 0.1895, 0.5832, 0.2258], ["O", 0.2315, 0.0757, 0.7564], ["B", 0.3737, 0.8833, 0.4563], ["B", 0.3687, 0.7736, 0.0169], ["O", 0.9963, 0.231, 0.2577], ["B", 0.8145, 0.5118, 0.5884], ["O", 0.4066, 0.2606, 0.7601], ["B", 0.0576, 0.1149, 0.2618], ["O", 0.8536, 0.6344, 0.9029], ["O", 0.7915, 0.8901, 0.1946], ["O", 0.2471, 0.8624, 0.4996], ["O", 0.7536, 0.2405, 0.4183], ["Y", 0.2767, 0.0152, 0.1468], ["O", 0.674, 0.6519, 0.7938], ["O", 0.6502, 0.7529, 0.2831], ["Y", 0.7264, 0.4697, 0.8743], ["O", 0.4538, 0.7842, 0.4551], ["O", 0.9856, 0.8703, 0.9708], ["O", 0.6138, 0.9805, 0.0117], ["O", 0.4691, 0.403, 0.5009], ["Y", 0.4325, 0.0552, 0.716], ["O", 0.0501, 0.6989, 0.4396], ["O", 0.617, 0.5197, 0.0299], ["B", 0.0685, 0.4239, 0.9659], ["O", 0.9251, 0.2802, 0.5501], ["O", 0.4822, 0.0238, 0.1981], ["B", 0.8141, 0.3078, 0.5001], ["O", 0.01, 0.117, 0.7337], ["O", 0.7072, 0.2601, 0.9791], ["O", 0.8282, 0.6199, 0.5449], ["Y", 0.7852, 0.0625, 0.3313], ["O", 0.5189, 0.5113, 0.2073], ["Y", 0.0233, 0.8865, 0.4572], ["Y", 0.3984, 0.5351, 0.0045], ["O", 0.3704, 0.9258, 0.3328]]}, "run_times": ["r²SCAN and HSE06 on the channel's crystal in our DFT code (4 atoms): 11 s on 16 vCPUs (Intel Xeon).", "melt, quench and vibrations of the glass with PET-MAD, 6 runs (110 atoms): 955 to 2,350 s each on 4 vCPUs (AMD EPYC, Intel Xeon).", "r²SCAN relaxation of the glass in our DFT code, 6 runs (110 atoms): 108 to 601 s each on 16 vCPUs (AMD EPYC, Intel Xeon).", "levels of the glass in our DFT code, once with HSE06 and twice with dielectric-dependent PBE0, 6 runs (110 atoms): 161 to 484 s each on 16 vCPUs (AMD EPYC, Intel Xeon).", "melt and quench of the insulator on the channel with PET-MAD, 10 runs (297 atoms): 706 to 1,628 s each on 16 vCPUs (AMD EPYC, Intel Xeon).", "r²SCAN relaxation of the stack in our DFT code, 10 runs (387 atoms): 352 to 535 s each on 16 vCPUs (AMD EPYC, Intel Xeon)."]}